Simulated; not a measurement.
{"material": "amorphous Ta₉₀Pb₁₀ oxide", "family": "optical oxide films and glasses", "design": {"base": "Ta", "second": "Pb", "second_percent": 10, "third": null, "third_percent": 0, "fourth": null, "fourth_percent": 0}, "nominal_atomic_percent": {"O": 70.15, "Pb": 2.99, "Ta": 26.87}, "method": "One cell of this glass, which learned potentials quenched from the melt and DFT then relaxed. One cell's values scatter about the glass's. Springs kept the hot anions from pairing. So fast a quench leaves more disorder than a real glass has, and the composition may really crystallise or unmix. VASP then calculated the cells in r²SCAN+rVV10 at one k-point, without spin. A cell counts as relaxed if no force is over 0.15 eV/Å. A learned potential proposes how the ions follow a strain or a field, and directions in which it slides are pinned. That can leave one cell's modulus a fifth too high. The moduli are Voigt's averages, an upper bound. Neighbours are counted within 1.32 times the cation's usual distance to its three nearest anions, and their means are over the cations. The mean bond length averages each kind of bond's median. The formation energy is from the elements' crystals and molecules, whose runs had their own cutoff and k-meshes, with no correction. The electrons' responses are plain r²SCAN's. The spectrum is of independent electrons on a finer mesh, with the empty bands raised by HSE06's shift. Tauc's line is fitted where α is 30,000 to 200,000 per cm, and no gap is given where it ends well below the cells' lowest transitions. The index is at 633 nm, from ε∞ in a finite field, with that spectrum's dispersion.", "check_against_measurements": {"summary": "Against measurements on dense films and bulk glasses of oxides and oxynitrides, this method's mean error, and its root-mean-square error in a change, were: density 1% low and 5% (45 cases); Young's modulus 18% low and 21% (29 cases); index 1% high and 3% (34 cases); dielectric constant κ 3% low and 37% (76 cases); Tauc gap 13% low and 23% (31 cases, and 1 with no value). Over amorphous materials of all sorts, they were 1% high and 2% for 50 bond lengths, and 1% high and 13% for 53 coordination numbers. No formation energy or thermal conductivity was compared.", "properties": {"density": {"bar": "met", "least_change_taken_as_resolved": "12%"}, "Young's modulus": {"bar": "missed, with an error in a change of 21% (23% among films), against a bar of 11% and 64% for predicting no change", "least_change_taken_as_resolved": "26%"}, "refractive index": {"bar": "missed, with an error in a change of 4.1% among films, against a bar of 3.5% and 19% for predicting no change", "least_change_taken_as_resolved": "7%"}, "dielectric constant κ": {"bar": "missed, with an error in a change of 37% (45% among films), against a bar of 15% and 90% for predicting no change", "least_change_taken_as_resolved": "57%"}, "Tauc gap": {"bar": "missed, with an error in a change of 23%, against a bar of 9% and 39% for predicting no change", "least_change_taken_as_resolved": "26%"}, "mean bond length": {"bar": "missed, with an error in a change of 2.7% among films, against a bar of 2% and 22% for predicting no change", "least_change_taken_as_resolved": "4%"}, "mean coordination number": {"bar": "missed, with an error in a change of 13% (15% among films), against a bar of 10% and 69% for predicting no change", "least_change_taken_as_resolved": "17%"}}}, "atoms_in_the_cell": {"O": 73, "Pb": 3, "Ta": 28}, "density_g_per_cm3": 7.695, "youngs_modulus_gpa": 72.586, "mean_coordination": 5.71, "mean_bond_length_angstrom": 2.02, "formation_energy_ev_per_atom": -2.933, "bulk_modulus_gpa": 57.103, "shear_modulus_gpa": 28.175, "failures": [], "structure_from_the_learned_potential": {"cubic_cell_side_angstrom": 11.472, "positions_angstrom": {"O": [[6.303, 7.118, 1.244], [1.897, 9.584, 10.293], [1.545, 6.978, 10.304], [2.089, 3.839, 5.522], [1.461, 4.612, 11.443], [7.479, 8.706, 10.902], [0.622, 8.553, 7.995], [10.009, 9.555, 9.654], [8.241, 7.837, 7.859], [8.971, 2.089, 1.454], [11.401, 5.738, 8.97], [5.361, 8.295, 6.336], [5.781, 10.555, 1.209], [4.555, 5.576, 6.004], [0.044, 0.102, 5.551], [1.179, 2.848, 1.786], [7.049, 4.993, 2.98], [6.747, 1.614, 0.596], [7.322, 4.316, 0.544], [8.648, 2.298, 10.173], [6.605, 10.63, 5.865], [1.633, 10.808, 3.478], [0.003, 8.88, 5.377], [10.103, 4.439, 10.888], [2.474, 5.267, 7.92], [0.222, 6.292, 6.501], [7.504, 7.385, 5.072], [10.251, 0.34, 10.866], [3.391, 11.098, 1.866], [1.176, 0.199, 0.321], [2.377, 7.337, 5.566], [3.804, 8.798, 3.866], [2.216, 10.192, 6.353], [8.212, 2.878, 3.615], [6.272, 2.126, 5.673], [6.776, 8.875, 3.043], [11.328, 6.551, 1.209], [10.233, 9.707, 3.114], [3.516, 3.164, 10.452], [3.974, 0.486, 5.426], [1.744, 1.556, 6.66], [11.056, 2.998, 4.069], [0.903, 5.495, 3.795], [7.366, 6.002, 10.134], [2.989, 8.05, 8.538], [3.307, 1.9, 1.191], [0.883, 3.015, 8.55], [11.228, 9.219, 0.657], [9.898, 7.041, 10.541], [6.54, 9.63, 8.226], [8.916, 9.651, 5.983], [8.431, 10.725, 1.201], [11.219, 0.827, 2.413], [1.141, 8.193, 3.029], [5.192, 6.676, 3.714], [4.494, 6.564, 10.546], [8.796, 4.337, 8.245], [2.124, 1.741, 3.869], [7.25, 11.281, 10.209], [0.734, 11.166, 8.814], [3.984, 2.8, 7.798], [4.779, 0.801, 10.677], [9.242, 0.464, 4.374], [5.61, 2.108, 2.553], [4.679, 4.609, 0.822], [8.675, 7.787, 1.839], [3.055, 8.324, 0.982], [3.01, 4.254, 2.743], [6.264, 3.589, 9.683], [4.708, 9.292, 10.467], [10.359, 7.065, 3.807], [5.75, 0.936, 8.276], [3.842, 10.703, 8.43]], "Pb": [[11.047, 1.25, 7.595], [0.024, 2.542, 10.83], [5.14, 3.923, 4.545]], "Ta": [[8.329, 4.216, 9.903], [4.891, 2.425, 9.451], [1.214, 6.742, 8.125], [0.545, 7.123, 4.865], [5.518, 10.592, 9.4], [10.277, 10.256, 4.876], [3.239, 8.01, 10.57], [6.0, 5.803, 11.469], [5.602, 0.627, 6.348], [6.993, 6.914, 3.307], [4.973, 0.785, 1.18], [8.779, 8.179, 9.661], [8.409, 0.766, 11.279], [2.65, 9.27, 2.604], [2.046, 0.304, 5.288], [7.258, 9.305, 1.283], [9.824, 1.809, 3.281], [11.46, 5.863, 10.939], [10.526, 8.01, 2.188], [4.243, 7.23, 5.316], [2.072, 9.838, 8.206], [2.956, 3.793, 0.861], [2.263, 3.481, 7.389], [1.388, 3.726, 3.738], [7.248, 3.076, 2.016], [0.113, 10.365, 10.727], [1.649, 0.864, 2.053], [7.256, 8.804, 6.497]]}}, "structure_relaxed_by_dft": {"cubic_cell_side_angstrom": 11.395, "positions_angstrom": {"O": [[6.344, 6.919, 1.279], [2.005, 9.617, 10.19], [1.555, 7.018, 10.169], [2.144, 3.828, 5.489], [1.517, 4.631, 11.304], [7.302, 8.653, 10.795], [0.68, 8.552, 7.969], [9.906, 9.515, 9.603], [8.23, 7.68, 7.741], [8.898, 2.11, 1.456], [0.057, 5.642, 8.818], [5.181, 8.182, 6.556], [5.799, 10.459, 1.326], [4.551, 5.487, 5.991], [11.366, 0.119, 5.511], [1.183, 2.876, 1.733], [6.622, 4.809, 3.043], [6.656, 1.693, 0.557], [7.408, 4.343, 0.586], [8.573, 2.3, 10.064], [6.366, 10.413, 5.865], [1.571, 10.745, 3.431], [11.361, 8.878, 5.371], [10.058, 4.437, 10.747], [2.539, 5.214, 7.913], [0.021, 6.277, 6.46], [7.091, 7.138, 5.117], [10.206, 0.374, 10.761], [3.354, 11.0, 1.87], [1.194, 0.276, 0.241], [2.232, 7.196, 5.889], [3.701, 8.83, 4.085], [2.197, 10.135, 6.274], [8.179, 2.963, 3.591], [6.24, 1.933, 5.755], [6.91, 8.618, 3.011], [11.328, 6.485, 1.151], [10.216, 9.693, 3.035], [3.449, 3.07, 10.342], [3.87, 0.555, 5.385], [1.654, 1.589, 6.601], [11.005, 3.044, 4.04], [0.954, 5.522, 3.803], [7.409, 6.024, 10.009], [3.061, 8.042, 8.452], [3.304, 1.883, 1.208], [0.885, 3.007, 8.506], [0.004, 9.197, 0.613], [9.88, 7.029, 10.332], [6.703, 9.532, 8.261], [8.691, 9.433, 5.726], [8.409, 10.74, 1.236], [11.131, 0.875, 2.374], [1.157, 8.129, 3.075], [4.727, 6.661, 3.648], [4.479, 6.526, 10.517], [8.802, 4.251, 8.095], [2.096, 1.76, 3.814], [7.249, 11.208, 10.218], [0.784, 11.135, 8.722], [4.009, 2.665, 7.732], [4.751, 0.751, 10.627], [9.118, 0.5, 4.352], [5.58, 1.991, 2.627], [4.767, 4.433, 0.762], [8.894, 7.993, 1.379], [3.091, 8.254, 1.047], [3.032, 4.257, 2.697], [6.185, 3.714, 9.697], [4.66, 9.281, 10.387], [10.215, 7.056, 3.697], [5.879, 0.965, 8.339], [4.04, 10.697, 8.147]], "Pb": [[10.892, 1.303, 7.53], [0.104, 2.547, 10.742], [4.941, 3.575, 4.676]], "Ta": [[8.329, 4.198, 9.759], [4.92, 2.396, 9.424], [1.293, 6.738, 7.923], [0.359, 7.093, 4.832], [5.604, 10.53, 9.38], [10.116, 10.195, 4.785], [3.224, 7.983, 10.544], [6.019, 5.691, 11.311], [5.426, 0.497, 6.447], [6.523, 6.72, 3.35], [4.964, 0.734, 1.219], [8.641, 8.131, 9.547], [8.392, 0.823, 11.271], [2.668, 9.217, 2.677], [1.952, 0.329, 5.226], [7.348, 9.209, 1.267], [9.751, 1.852, 3.274], [0.015, 5.861, 10.741], [10.625, 8.015, 2.04], [4.087, 7.153, 5.469], [2.176, 9.798, 8.126], [2.963, 3.767, 0.819], [2.29, 3.438, 7.366], [1.416, 3.743, 3.695], [7.131, 3.1, 2.029], [0.142, 10.349, 10.54], [1.635, 0.87, 1.999], [7.106, 8.63, 6.465]]}}, "run_times": ["melt and quench on the learned potential PET-MAD-S 1.6 (with VASP's single points, to correct its pressure), 6 runs (97 to 104 atoms): 4,059 to 12,273 s each on 4 vCPUs (AMD EPYC, Intel Xeon).", "r²SCAN+rVV10 relaxation in VASP, 6 runs (97 to 104 atoms): 408 to 1,524 s each on 16 vCPUs (AMD EPYC, Intel Xeon).", "r²SCAN response to a field in VASP, 4 runs (97 atoms): 2,048 to 4,101 s each on 16 vCPUs (AMD EPYC, Intel Xeon).", "r²SCAN+rVV10 force constants in VASP, 4 runs (97 atoms): 886 to 1,241 s each on 16 vCPUs (AMD EPYC).", "r²SCAN+rVV10 elastic constants in VASP, 6 runs (97 to 104 atoms): 1,215 to 1,463 s each on 16 vCPUs (AMD EPYC, Intel Xeon).", "HSE06 levels in VASP, 4 runs (97 atoms): 246 to 427 s each on 16 vCPUs (AMD EPYC).", "r²SCAN optical spectrum in VASP, 4 runs (97 atoms): 481 to 1,213 s each on 16 vCPUs (AMD EPYC, Intel Xeon).", "r²SCAN response to a field in VASP (again, by damped steps, as the Born charges had missed their sum rule) (97 atoms): 4,143 s on 16 vCPUs (AMD EPYC)."]}